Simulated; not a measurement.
{"formula": "Ba2Ru7O18", "space_group": "P-1", "property": "surface energy and band edges", "of": {"face": "(0 0 1)", "terminations": ["O, with Ru at 0.54 Å beneath it as cut", "O, with Ba at 0.30 Å beneath it as cut"]}, "method": {"name": "r²SCAN on a slab, with HSE06 for the band edges that are marked so", "program": "dft", "known_error": "Magnets with a gap are untested, and on ten faces of other crystals ionisation energies were on average 0.8 eV too low in r²SCAN and 0.4 eV off in HSE06, and up to 1.7 and 1.1 too low."}, "notes": ["The slab was started in the crystal's magnetic order, and no other was tried at the face.", "The moments are sizes, for each element's outermost atoms, however deep those lie. Each is within a sphere whose radius is about 0.4 of its atom's shortest bond, so a change in that bond at the face changes the value by that alone.", "The cut parts a slightly buckled plane of atoms, and a face that ends in the whole plane can have very different values.", "The cut breaks 18.2 Ba–O (2.80 to 3.02 Å) and 6.8 Ru–O (1.91 to 1.99 Å) bonds per nm², for the two new faces together.", "The slab's two sides differ, so its energy and stress are their means, and any pair of numbers is in the order of the terminations.", "The slab's atoms weren't shaken in DFT, so any distortion that orders the orbitals at the face may have been missed. In our tests with a U on six faces whose ions have a choice of orbitals, shaking lowered two surface energies, by 12 and 23%.", "The slab is bare and stoichiometric. A learned potential (PET-OMat) chose its cut and starting positions, from which r²SCAN relaxed it, with its middle held. A reconstruction may have been missed.", "The remaining notes are on the crystal's structure and ground state.", "A non-collinear magnetic order, of which none was calculated, may be lower.", "r²SCAN can choose the wrong magnetic order, or give one to a crystal that really has none."], "caution": "Some of these results are doubtful; see the notes after them.", "values": {"mean_surface_energy_J_per_m2": 0.97, "ionisation_energy_eV": [5.43, 4.57], "electron_affinity_eV": [5.23, 4.37], "ionisation_energy_hse06_eV": [6.18, 5.46], "electron_affinity_hse06_eV": [5.03, 4.31], "mean_tensile_surface_stress_averaged_over_directions_N_per_m": 0.0, "outer_atoms_move_out_from_slab_middle_A": [{"O": 0.68}, {"O": -0.02}], "moment_within_spheres_of_topmost_atoms_μB": [{"Ru": 0.32}, {"Ru": 1.06}], "their_moment_within_spheres_in_the_crystal_μB": [{"Ru": 0.81}, {"Ru": 1.11}]}, "structure": {"cell": {"a": 6.775, "b": 7.16, "c": 7.507, "alpha": 93.48, "beta": 94.39, "gamma": 115.28}, "sites": [["Ba", "2i", 0.3193, 0.691, 0.1255], ["Ru", "1a", 0, 0, 0], ["Ru", "2i", 0.176, 0.3841, 0.6998], ["Ru", "2i", 0.1973, 0.8772, 0.6823], ["Ru", "2i", 0.3917, 0.2775, 0.3822], ["O", "2i", 0.0849, 0.2675, 0.9146], ["O", "2i", 0.0868, 0.7688, 0.4459], ["O", "2i", 0.1, 0.1297, 0.2529], ["O", "2i", 0.0999, 0.6011, 0.7702], ["O", "2i", 0.2727, 0.9943, 0.9276], ["O", "2i", 0.2902, 0.1738, 0.612], ["O", "2i", 0.3169, 0.512, 0.4854], ["O", "2i", 0.4801, 0.5605, 0.81], ["O", "2i", 0.4927, 0.9129, 0.6673]], "relaxed_in": "r²SCAN", "starting_structure": "a calculated one from the Materials Project", "slab": {"atoms": 162, "thickness_A": 22.3, "surface_cell": {"a": 7.16, "b": 12.33, "gamma": 96.4}}}, "ground_state": {"method": "r²SCAN", "program": "dft", "energy_above_hull_meV_per_atom": 0, "magnetic_order": "antiferromagnetic"}, "notes_on_the_results": {"notes": ["Relaxing moves O atoms by up to 1.7 Å, so the values are of a face that has rearranged, and may no longer end as it was cut.", "The remaining notes are on the crystal's structure and ground state.", "Against the structure on which the magnetic orders were first compared, the lowest one's relaxation shifts atoms by up to 0.07 Å.", "Without a U, the gap in r²SCAN of a compound with moments on an open d shell can be several times too narrow.", "The ground state leaves out spin–orbit coupling, which is strong on Ru, and can change or remove the moments, and with them the order and any gap."]}, "run_times": {"this_property": ["The learned potential PET-OMat, first guess at the structure, which DFT may not use (54 atoms): 10 s on 4 vCPUs (Intel Xeon).", "The learned potential PET-OMat, screening and relaxations of candidate slabs, 6 runs: from 8 s (at most 96 atoms) to 12 min (at most 200 atoms, 13 faces) on 16 vCPUs, summing to 20 min.", "r²SCAN single point, 7 runs (spin-polarised): from 3.9 min (54 atoms, 280 k-points) to 16 h (270 atoms, 20 k-points, cell with vacuum) on 32 vCPUs, summing to 18 h.", "r²SCAN single point, 9 runs (spin-polarised): from 86 s (54 atoms, 54 k-points) to 1.7 h (162 atoms, 9 k-points, cell with vacuum) on 16 vCPUs, summing to 3.2 h.", "r²SCAN relaxation in a fixed cell, with its SCF unconverged, 2 runs (108 atoms, spin-polarised, cell with vacuum): 43 min (8 k-points) and 46 min (9 k-points) on 16 vCPUs (AMD EPYC).", "r²SCAN relaxation in a fixed cell, 8 runs (spin-polarised, cell with vacuum): from 63 min (162 atoms, 4 k-points, 8 steps) to 6.8 h (270 atoms, 12 k-points, 5 steps) on 32 vCPUs, summing to 24 h.", "r²SCAN relaxation in a fixed cell (108 atoms, 9 k-points, spin-polarised, cell with vacuum, 8 steps): 68 min on 16 vCPUs (AMD EPYC).", "r²SCAN single point with band energies, 3 runs (162 atoms, spin-polarised, cell with vacuum): from 54 min to 90 min (both of those: 9 k-points, bands at 14 k-points) on 32 vCPUs (AMD EPYC), summing to 3.4 h.", "r²SCAN single point with band energies, 2 runs (54 atoms, bands at 1 k-point, spin-polarised): 56 s (36 k-points) and 57 s (12 k-points) on 16 vCPUs.", "HSE06 single point with band energies (54 atoms, 12 k-points, bands at 5 k-points, spin-polarised): 20 min on 32 vCPUs (Intel Xeon).", "HSE06 single point, with its SCF unconverged, 4 runs (108 atoms, spin-polarised, cell with vacuum): from 34 min (4 k-points) to 50 min (6 k-points) on 32 vCPUs, summing to 2.9 h.", "HSE06 single point, 2 runs (108 atoms, spin-polarised, cell with vacuum): 4.7 h (4 k-points) and 6.4 h (6 k-points) on 32 vCPUs (AMD EPYC).", "Together these used 2012 vCPU-hours.", "These runs were for 4 cuts of its faces together."]}}